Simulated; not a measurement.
{"material": "amorphous SiO₂/largely crystalline HfO₂ with an oxide layer of 75% Ge and 25% Ca", "family": "dipole layers between amorphous silica and largely crystalline hafnia", "design": {"dopant": "Ge", "codopant": "Ca", "share": 25}, "added_cations_1e14_per_cm2": {"Ca": 1.81, "Ge": 5.44}, "method": "Learned potentials made this structure. NEP89 quenched the two films, and PET-MAD relaxed them, and then, with every mass set to 25 u, melted the middle of the stack at 5000 K, held it at 3200 K for 4.5 ps, cooled it to 1400 K in 9 ps and then to 100 K, and relaxed it. r²SCAN at 500 eV (PAW, Γ point, dipole correction) then relaxed it for up to 12 steps, towards 0.12 eV/Å. Atoms tagged 0 stayed where the potentials put them, and those tagged 2 moved as one body. The undoped stacks' and crystalline oxides' values were calculated beforehand in the DFT code, with the same PAW files. A threshold shift is the vacuum step of a blank, which is the same stack with a layer of HfO₂, less this stack's.", "check_against_measurements": "This method missed its check: for six elements, differences between mean shifts were 0.32 V off, where 0.25 was allowed and predicting no change gives 0.44. That supports a large change's direction, and not its size. The other quantities are unchecked. No measured shift was compared for Ca. No measured shift was compared for Ge.", "limits": "There is no silicon channel, gate metal or fixed charge, and the layer was put at the interface by hand. The potentials have no explicit long-range electrostatics. PET-MAD's energies favour large dipoles more than r²SCAN's do, so it probably exaggerates differences between layers. The slab's free faces can set its gap. The melt's height is fixed by an assumed volume for each oxide, which the added thickness mostly repeats.", "note": "This is one small glass. Its step scatters from glass to glass by 0.6 to 1.2 V, depending on the layer, so only the mean of many is a prediction. A state's shares are as the DFT code divides it among the atoms, and another division would give other shares.", "zero_of_the_shifts": "The blank only adds HfO₂ to HfO₂, which should shift nothing, yet its vacuum step lies 0.26 ± 0.05 V from that of the stack with no layer, for an unknown cause. So the zero of these shifts is unsure by about that much, and those from the blank were mostly more negative than the measured ones. This layer's mean shift is negative from the blank and positive from the stack with no layer, so the calculation doesn't show which way it moves a threshold.", "threshold_shift_of_all_cells_V": {"mean": -0.26, "standard_error": 0.087, "cells": 128, "mean_from_the_stack_with_no_layer": 0.005}, "r2SCAN": {"vacuum_step_hafnia_less_silica_eV": -1.609, "slab_gap_eV": 3.531, "highest_filled_state_shares": {"Si": 0.04, "O": 0.94, "Hf": 0.0, "Ge": 0.0, "Ca": 0.02}, "lowest_empty_state_shares": {"Si": 0.01, "O": 0.53, "Hf": 0.27, "Ge": 0.18, "Ca": 0.01}, "threshold_shift_V": 0.205, "largest_force_left_eV_per_angstrom": 0.088, "dopants": {"Ca": {"effective_coordination_number": 4.9, "oxygen_bond_angstrom": 2.372, "share_of_its_oxygens_on_Si": 0.6, "share_of_its_oxygens_on_Hf": 0.3}, "Ge": {"effective_coordination_number": 3.95, "oxygen_bond_angstrom": 1.756, "share_of_its_oxygens_on_Si": 0.26, "share_of_its_oxygens_on_Hf": 0.53}}, "Si_O_Si_bridges": 44, "oxygens_on_one_Si": 8, "O_O_bonds": 0}, "structure_from_the_learned_potentials": {"cell_angstrom": [10.5, 10.5, 29.0], "elements": "Si O Si O O Si Si O Si O O O O Si O Si O O O O Si O Si O O Si Si Si O O O O Si O O Si O O O Si O O O Si O Si O O O O O O O Si Si O O O O O O O Si Si Si O Si O O Si O O O Hf O O O Hf Hf O Hf O O O O O O O O O O Hf O O O Hf O O O Hf O O O O O Hf O O O Hf O Hf O Hf Hf O Hf O O O O O Hf Hf O Hf Hf O O O Hf O Hf Hf O O Hf O O O Hf O Hf Hf O Ge O O Ge O O O O O O O Ge O O Ca O Ge O Ca Ge Ge", "tags": "0000110001101111111110100001111010101101010011010100110011100000000011001221112122121221222111111121221122212212212212111222111122122112212221111111111111111111111111", "positions_angstrom": [[4.75, 7.036, 8.685], [2.42, 5.132, 5.939], [0.911, 1.338, 6.204], [9.968, 1.146, 5.435], [5.071, 5.565, 12.239], [7.371, 5.673, 9.399], [4.015, 5.354, 6.316], [6.361, 6.863, 8.895], [9.177, 10.267, 5.868], [10.1, 8.123, 9.67], [3.883, 9.459, 11.293], [8.077, 5.046, 8.037], [1.915, 3.536, 13.07], [4.016, 0.549, 10.886], [7.008, 4.46, 10.331], [0.05, 8.975, 13.259], [3.346, 4.568, 10.202], [7.942, 9.3, 10.635], [4.496, 0.849, 9.383], [1.992, 8.841, 9.589], [1.9, 4.727, 9.44], [4.184, 5.686, 7.925], [2.252, 9.566, 11.018], [8.884, 2.545, 8.149], [4.571, 6.675, 5.528], [6.017, 2.934, 6.291], [1.333, 4.062, 6.532], [6.27, 1.679, 12.797], [1.315, 9.127, 12.215], [7.537, 5.207, 13.616], [2.374, 0.731, 10.882], [9.097, 10.41, 7.508], [1.297, 4.783, 12.233], [2.568, 8.235, 5.548], [2.469, 5.958, 12.128], [8.727, 3.839, 7.176], [7.65, 1.071, 12.134], [7.041, 1.149, 9.726], [7.56, 3.459, 6.087], [8.964, 8.027, 10.801], [10.188, 4.301, 6.539], [6.215, 3.283, 12.832], [1.618, 2.688, 5.698], [0.97, 7.788, 8.9], [1.489, 6.264, 9.065], [8.081, 0.41, 10.686], [4.386, 8.223, 7.624], [10.493, 5.305, 12.966], [6.209, 0.022, 7.543], [9.534, 0.821, 10.0], [0.701, 8.116, 7.366], [10.209, 9.089, 5.347], [0.86, 4.314, 10.679], [3.825, 5.778, 11.212], [6.171, 10.5, 5.913], [0.667, 1.459, 7.803], [8.357, 6.544, 10.475], [2.174, 4.186, 15.857], [4.141, 7.007, 10.194], [5.818, 1.536, 5.452], [7.659, 10.104, 5.338], [1.819, 3.884, 8.054], [4.148, 8.184, 6.002], [5.887, 1.155, 8.653], [1.2, 8.951, 6.062], [4.926, 4.071, 5.899], [9.696, 1.158, 8.394], [5.078, 9.391, 5.412], [9.468, 8.135, 12.327], [5.945, 4.783, 13.352], [1.77, 10.483, 6.073], [5.759, 2.565, 7.862], [4.187, 4.081, 19.6], [4.36, 2.45, 23.238], [0.36, 9.454, 21.65], [6.768, 4.23, 19.994], [1.38, 6.095, 17.912], [5.43, 9.514, 19.575], [7.026, 7.7, 22.135], [0.447, 8.224, 14.585], [4.363, 5.949, 23.237], [3.217, 0.701, 23.66], [6.9, 2.365, 18.19], [5.659, 7.699, 23.608], [1.514, 4.279, 19.835], [0.362, 5.952, 21.65], [5.611, 9.453, 21.651], [9.612, 4.95, 15.816], [0.408, 4.2, 23.604], [8.136, 2.45, 21.846], [8.139, 5.951, 21.844], [2.69, 4.321, 17.922], [6.729, 7.758, 19.716], [9.173, 9.38, 17.938], [4.222, 0.752, 19.448], [5.241, 5.826, 19.516], [1.604, 9.384, 18.058], [6.091, 1.224, 14.355], [8.467, 4.201, 23.658], [0.055, 5.962, 19.542], [5.608, 2.452, 21.651], [3.219, 7.701, 23.659], [1.811, 2.4, 18.068], [1.491, 7.67, 20.034], [0.357, 2.449, 21.647], [9.612, 2.449, 23.234], [3.216, 4.201, 23.662], [3.9, 6.046, 17.92], [5.658, 4.2, 23.607], [9.615, 9.45, 23.238], [9.449, 2.604, 17.876], [9.612, 5.949, 23.235], [0.41, 0.702, 23.607], [8.124, 4.11, 18.292], [1.775, 4.201, 22.134], [2.889, 9.452, 21.848], [2.697, 0.606, 18.162], [5.611, 5.95, 21.65], [4.252, 8.959, 17.77], [9.505, 7.743, 19.811], [1.515, 0.678, 19.984], [8.469, 0.702, 23.662], [4.362, 9.451, 23.236], [7.025, 0.701, 22.136], [8.975, 5.995, 18.121], [0.08, 9.468, 19.528], [8.066, 7.751, 18.181], [4.895, 9.523, 15.084], [2.886, 2.452, 21.849], [2.89, 5.95, 21.848], [5.488, 2.444, 19.564], [5.659, 0.702, 23.609], [1.775, 0.7, 22.132], [2.754, 7.636, 18.477], [3.957, 0.924, 16.686], [8.137, 9.451, 21.854], [1.777, 7.701, 22.133], [6.683, 0.626, 20.078], [8.468, 7.698, 23.661], [0.41, 7.702, 23.606], [7.025, 4.201, 22.133], [9.496, 4.185, 19.817], [8.296, 0.827, 17.882], [0.246, 2.494, 19.496], [4.2, 7.663, 19.912], [2.08, 2.87, 14.683], [8.723, 0.79, 15.963], [3.408, 1.791, 14.214], [4.538, 0.788, 15.066], [7.264, 3.732, 16.066], [9.937, 0.008, 13.467], [8.972, 2.768, 13.903], [4.475, 3.47, 17.131], [6.375, 5.372, 17.789], [4.995, 1.247, 11.927], [5.164, 4.985, 14.786], [5.619, 9.021, 16.579], [9.534, 0.752, 19.562], [6.538, 10.006, 17.795], [0.753, 6.131, 15.056], [6.743, 7.723, 16.571], [9.72, 1.282, 14.637], [0.809, 1.779, 15.214], [8.758, 4.417, 11.684], [5.667, 4.466, 16.395], [8.478, 4.214, 14.832]]}, "structure_after_r2SCAN": {"cell_angstrom": [10.5, 10.5, 29.0], "elements": "Si O Si O O Si Si O Si O O O O Si O Si O O O O Si O Si O O Si Si Si O O O O Si O O Si O O O Si O O O Si O Si O O O O O O O Si Si O O O O O O O Si Si Si O Si O O Si O O O Hf O O O Hf Hf O Hf O O O O O O O O O O Hf O O O Hf O O O Hf O O O O O Hf O O O Hf O Hf O Hf Hf O Hf O O O O O Hf Hf O Hf Hf O O O Hf O Hf Hf O O Hf O O O Hf O Hf Hf O Ge O O Ge O O O O O O O Ge O O Ca O Ge O Ca Ge Ge", "tags": "0000110001101111111110100001111010101101010011010100110011100000000011001221112122121221222111111121221122212212212212111222111122122112212221111111111111111111111111", "positions_angstrom": [[4.75, 7.036, 8.685], [2.42, 5.132, 5.939], [0.911, 1.338, 6.204], [9.968, 1.146, 5.435], [5.136, 5.528, 12.085], [7.358, 5.659, 9.378], [4.015, 5.354, 6.316], [6.361, 6.863, 8.895], [9.177, 10.267, 5.868], [10.109, 8.136, 9.656], [3.96, 9.404, 11.238], [8.077, 5.046, 8.037], [2.011, 3.357, 12.863], [4.022, 0.502, 10.848], [7.015, 4.432, 10.299], [0.125, 8.784, 13.186], [3.323, 4.539, 10.168], [7.959, 9.23, 10.617], [4.475, 0.85, 9.348], [2.03, 8.804, 9.566], [1.878, 4.728, 9.425], [4.184, 5.686, 7.925], [2.32, 9.461, 11.019], [8.884, 2.545, 8.149], [4.571, 6.675, 5.528], [6.017, 2.934, 6.291], [1.333, 4.062, 6.532], [6.339, 1.629, 12.673], [1.44, 8.877, 12.197], [7.696, 5.135, 13.353], [2.381, 0.628, 10.922], [9.097, 10.41, 7.508], [1.336, 4.681, 12.228], [2.568, 8.235, 5.548], [2.487, 5.872, 12.131], [8.727, 3.839, 7.176], [7.706, 0.96, 12.091], [7.051, 1.098, 9.717], [7.56, 3.459, 6.087], [8.976, 7.961, 10.767], [10.188, 4.301, 6.539], [6.327, 3.225, 12.64], [1.618, 2.688, 5.698], [0.97, 7.788, 8.9], [1.455, 6.254, 9.058], [8.109, 0.334, 10.641], [4.386, 8.223, 7.624], [10.54, 5.105, 13.05], [6.209, 0.022, 7.543], [9.55, 0.796, 9.987], [0.701, 8.116, 7.366], [10.209, 9.089, 5.347], [0.822, 4.318, 10.656], [3.82, 5.741, 11.171], [6.171, 10.5, 5.913], [0.667, 1.459, 7.803], [8.39, 6.489, 10.413], [2.337, 4.002, 15.599], [4.097, 6.991, 10.172], [5.818, 1.536, 5.452], [7.659, 10.104, 5.338], [1.819, 3.884, 8.054], [4.148, 8.184, 6.002], [5.887, 1.155, 8.653], [1.2, 8.951, 6.062], [4.926, 4.071, 5.899], [9.696, 1.158, 8.394], [5.078, 9.391, 5.412], [9.523, 7.968, 12.272], [6.081, 4.738, 13.12], [1.77, 10.483, 6.073], [5.759, 2.565, 7.862], [4.465, 3.979, 19.281], [4.654, 2.331, 22.846], [0.653, 9.335, 21.258], [7.037, 4.146, 19.62], [1.637, 5.972, 17.52], [5.708, 9.387, 19.185], [7.32, 7.581, 21.743], [0.438, 8.037, 14.536], [4.656, 5.83, 22.845], [3.51, 0.582, 23.268], [7.221, 2.322, 17.832], [5.953, 7.579, 23.216], [1.794, 4.178, 19.477], [0.656, 5.833, 21.257], [5.904, 9.334, 21.259], [9.569, 4.595, 15.758], [0.701, 4.081, 23.212], [8.43, 2.331, 21.454], [8.432, 5.831, 21.452], [2.953, 4.185, 17.635], [7.006, 7.627, 19.326], [9.477, 9.298, 17.579], [4.527, 0.629, 19.109], [5.574, 5.69, 19.142], [1.911, 9.254, 17.711], [6.155, 1.217, 14.223], [8.76, 4.081, 23.265], [0.321, 5.878, 19.17], [5.901, 2.332, 21.259], [3.512, 7.582, 23.267], [2.088, 2.264, 17.755], [1.767, 7.533, 19.647], [0.65, 2.33, 21.255], [9.905, 2.33, 22.842], [3.509, 4.082, 23.27], [4.182, 5.886, 17.572], [5.951, 4.08, 23.215], [9.908, 9.33, 22.846], [9.756, 2.381, 17.474], [9.905, 5.83, 22.843], [0.704, 0.582, 23.215], [8.527, 4.014, 17.658], [2.069, 4.081, 21.742], [3.182, 9.332, 21.455], [2.964, 0.481, 17.878], [5.904, 5.831, 21.258], [4.568, 8.773, 17.386], [9.768, 7.656, 19.469], [1.79, 0.542, 19.634], [8.762, 0.583, 23.27], [4.656, 9.331, 22.844], [7.319, 0.581, 21.744], [9.288, 5.979, 17.734], [0.369, 9.348, 19.158], [8.348, 7.693, 17.806], [5.093, 9.352, 14.704], [3.179, 2.332, 21.457], [3.183, 5.83, 21.456], [5.787, 2.384, 19.169], [5.952, 0.583, 23.217], [2.068, 0.58, 21.74], [3.068, 7.5, 18.112], [4.216, 0.753, 16.415], [8.431, 9.332, 21.462], [2.07, 7.581, 21.741], [7.031, 0.486, 19.641], [8.762, 7.578, 23.269], [0.703, 7.582, 23.214], [7.318, 4.081, 21.741], [9.785, 4.077, 19.297], [8.508, 0.705, 17.631], [0.498, 2.361, 19.116], [4.471, 7.551, 19.557], [2.163, 2.663, 14.464], [8.742, 0.663, 15.649], [3.364, 1.456, 13.97], [4.628, 0.59, 14.774], [7.342, 3.416, 15.581], [10.066, -0.159, 13.257], [9.167, 2.632, 13.547], [4.711, 3.26, 16.877], [6.673, 5.192, 17.367], [5.04, 1.201, 11.847], [5.31, 4.926, 14.555], [5.903, 8.865, 16.172], [9.818, 0.63, 19.261], [6.804, 9.846, 17.408], [0.761, 5.976, 15.165], [7.053, 7.591, 16.169], [9.802, 1.135, 14.385], [0.848, 1.659, 15.03], [8.9, 4.275, 11.432], [5.864, 4.257, 16.076], [8.599, 4.025, 14.473]]}, "run_times": ["melt and quench of 2 cells with the learned potential PET-MAD, 64 runs (166 atoms): 2,285 to 4,811 s each on 4 vCPUs (AMD EPYC, Intel Xeon).", "r²SCAN relaxation, 128 runs (166 atoms): 95 to 694 s each on 16 vCPUs (AMD EPYC, Intel Xeon).", "HSE06 single point, 4 runs (166 atoms): 393 to 558 s each on 16 vCPUs (AMD EPYC)."]}